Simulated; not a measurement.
{"formula": "K2BeO2", "space_group": "P2_1/c", "property": "Bader charges", "method": {"name": "r²SCAN, with Bader's analysis of the density", "program": "our DFT code", "known_error": "In our tests on over 100 crystals, our DFT code's and VASP's mean charges of an element differed by 0.01 e in the median, and by about 0.3 e at most, in perchlorates, where our DFT code's match a calculation with all the electrons."}, "notes": ["Sites are numbered by element in the order of the structure's list, and are given only where an element's atoms differ by 0.05 e or more.", "A Bader charge is not an oxidation state: in a salt it's usually smaller, and in an alloy it also counts how the atoms share the space.", "Our own script averages the atoms' charges, and gives any maximum of the density on a bond between two like atoms of a non-metal or metalloid to those atoms.", "The remaining notes are on the crystal's structure and ground state.", "The gap in r²SCAN is typically 20 to 30% too narrow, by our tests."], "caution": "The crystal's structure or ground state is in some doubt; see the notes after the results.", "structure": {"cell": {"a": 7.078, "b": 5.706, "c": 10.61, "beta": 132.14}, "sites": [["K", "4e", 0.1607, 0.0624, 0.2573], ["K", "4e", 0.2504, 0.6603, 0.1107], ["Be", "4e", 0.3998, 0.084, 0.0243], ["O", "4e", 0.2499, 0.2029, 0.058], ["O", "4e", 0.3265, 0.6392, 0.4088]], "relaxed_in": "r²SCAN", "starting_structure": "a calculated one from the Materials Project"}, "values": {"mean_charges_e": {"K": 0.82, "Be": 1.72, "O": -1.68}, "charges_of_unlike_sites_e": {"O1": -1.65, "O2": -1.71}, "mean_basin_volumes_Å3": {"K": 19.2, "Be": 1.6, "O": 19.7}}, "ground_state": {"method": "r²SCAN", "program": "our DFT code", "energy_above_hull_meV_per_atom": 1, "magnetic_order": "none"}, "notes_on_the_results": {"notes": ["The remaining notes are on the crystal's structure and ground state.", "Learned potentials relaxed some other structures of this formula and put them higher, and DFT didn't calculate them, so one may still be lower."]}, "run_times": {"this_property": ["Our DFT code, r²SCAN single point with Bader charges (20 atoms, 120 k-points): 9 s on 16 vCPUs (AMD EPYC)."]}}